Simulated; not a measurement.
{"formula": "BaGeF6", "space_group": "R-3m", "property": "point defect", "of": {"defect": "Al on Ge's site"}, "method": {"name": "DD-RSH-CAM supercell at one k-point, with the atoms held where r²SCAN left them after a search in PBEsol, and corrected for its size", "program": "VASP 6.6.1, with our DFT code for the band gap and the permittivities, and pydefect 0.10.1 for the correction", "known_error": "Four deep acceptors' levels were 0.4 to 1.2 eV deeper than measured."}, "notes": ["Charges from +1 to −1 were calculated, in a supercell of 64 atoms whose images lie 9.7 Å apart. There, at one mean-value k-point, away from Γ, VASP relaxed eight defect structures with PBEsol, and then, with r²SCAN, the best at each charge that the defect held. A relaxation stops, often at its first step in the second functional, once it is predicted to gain under 4 meV more in the first or 8 meV in the second, and that gain is counted. One that runs out of steps may have up to 50 meV left. The size correction (after Kumagai and Oba) uses a static permittivity of 7.4 to 7.7 by axis.", "Only the nearest neighbours are listed, so longer bonds may be left out.", "In our tests on seven alkali halides, DD-RSH-CAM's gap was within 0.45 eV of the measured one in five, and 0.8 and 1.3 eV too wide in the two fluorides. So this gap may be too wide, and levels may lie nearer one edge or both than is given.", "The remaining notes are on the crystal's structure and ground state.", "The gap of a halide in r²SCAN is typically 25 to 35% too narrow, by our tests."], "caution": "Some of these results are doubtful; see the notes after them.", "values": {"host_band_gap_eV": 12.89, "stable_charges": [0, -1], "further_charges_may_be_stable": true, "transition_levels": [{"charges": "0/-1", "above_valence_band_eV": 4.26, "below_conduction_band_eV": 8.63}]}, "structure": {"cell": {"a": 7.341, "c": 7.107}, "sites": [["Ba", "3a", 0, 0, 0], ["Ge", "3b", 0, 0, 0.5], ["F", "18h", 0.1137, 0.8863, 0.6515]], "relaxed_in": "r²SCAN", "starting_structure": "a measured one from the Crystallography Open Database"}, "ground_state": {"method": "r²SCAN", "program": "our DFT code", "energy_above_hull_meV_per_atom": 0, "magnetic_order": "none"}, "notes_on_the_results": {"notes": ["VASP then ran DD-RSH-CAM on three of the defect's structures and on the perfect cell, with the atoms held. Those are the states that were stable in r²SCAN or might become so, and the hybrid hasn't tested any other charge. The valence-band top is the perfect cell's highest level, moved by r²SCAN's step from its k-point to the true top, and the gap of 12.9 eV is DD-RSH-CAM's by our DFT code. DD-RSH-CAM's share of exact exchange falls from 100% at short range to 44% at long range, which is the inverse of the crystal's electronic permittivity, and is half way between at 0.3 Å.", "As the Fermi level rises through the gap, the defect's charge goes from 0 to −1. (0/−1) lies 4.26 eV above the valence-band top and 8.63 eV below the conduction-band bottom. No positive state was found to be stable in the gap (but no starting structure put a second hole into the first one's distortion).", "Counting from the valence-band top, the study from r²SCAN's energies, in HSE06's gap of 8.6 eV, has (0/−1) at 2.89 eV. That puts (0/−1) 5.68 eV below HSE06's conduction-band bottom. That study's energy at a charge of 0 isn't plain r²SCAN's, whose self-interaction tends to spread a carrier. The trapped hole's energy is taken from its orbital, as calculated in the same structure without that carrier.", "At a charge of −1, it has 6 F at 1.81 Å, where Ge had 6 F at 1.80 Å. At a charge of 0, with one unpaired electron and 98% of the atoms' spin on two F, it has 6 F at 1.75 to 1.88 Å, where Ge had 6 F at 1.80 Å.", "At a charge of −1, DD-RSH-CAM leaves a force of 0.9 eV/Å, net of any in the perfect cell, on an atom, so that state might gain up to some tenths of an eV by relaxing. With self-interaction taken out, the study in r²SCAN traps a hole 2.89 eV from the valence-band top, at a charge of 0. Methods can differ by half an eV or more on such a carrier, even on one structure."]}, "run_times": {"this_property": ["Our DFT code, r²SCAN DFPT permittivity and Born charges with their ground state (8 atoms, 100 k-points, further k-points of its own for the field's response): 12 s on 4 vCPUs (AMD EPYC).", "Our DFT code, RPA@r²SCAN dielectric matrix at one q-point with its ground state (8 atoms, 2×2×2 k-mesh, 992 empty bands, 150 eV screening cutoff): 9 s on 16 vCPUs (AMD EPYC).", "Our DFT code, DD-RSH-CAM single point (8 atoms, 54 k-points): 17 s on 16 vCPUs (AMD EPYC).", "Our DFT code, r²SCAN single point (8 atoms, 100 k-points): 8 s on 4 vCPUs (AMD EPYC).", "Our DFT code, HSE06 single point (8 atoms, 54 k-points): 12 s on 16 vCPUs (AMD EPYC).", "Our DFT code, r²SCAN single point with band energies (8 atoms, 160 k-points, bands at 4 k-points): 9 s on 4 vCPUs (AMD EPYC).", "Our DFT code, r²SCAN DFPT Γ-point phonons, permittivity and Born charges with their ground state (8 atoms, 100 k-points, further k-points of its own for the field's response): 12 s on 16 vCPUs (AMD EPYC).", "pydefect, finite-size charge corrections, 16 runs: 2 to 3 s each on 4 vCPUs (AMD EPYC), summing to 42 s.", "Its runs, timed or not, include those on the perfect crystal, and the semilocal search for the defect's structures."]}}